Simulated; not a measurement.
{"series": "Capture at the levels of O_As–Te_As in zinc-blende GaAs", "what_changes": "the charge", "about": "These values are gathered from the members' own records, and the series may have further members that aren't given here. A pair of members is compared in the methods that have both. The methods disagree on it if two put it in opposite orders, each by more than any stated margin, and it's otherwise too close to tell if one is within that margin. Signs are counted likewise. A percentage is null where the mean size is within the margin. Agreement between methods doesn't show that they're right.", "quantities": [{"quantity": "the level above the valence band, in eV", "methods_and_checks": ["DFT, in supercells of 120 to 224 sites, with the screened hybrid HSE06, r²SCAN with 1/ε∞ of exact exchange (DD-r²SCAN), the middle-range hybrid HISS and plain r²SCAN. Each has its own band edges and its own curves, along the line between the two charges' minima. A small v is a vacancy. HSE06's levels passed their lab check, missing 55 measured ones, mostly in Si, Ge and GaN, by 0.13 eV on average (10% of the gap), while HISS's and r²SCAN's failed it. HSE06's differences within a host missed by 0.14 eV, nearly their own mean size, its only three in oxides were about 0.4 eV too shallow, and no gate oxide or silicon nitride was checked."], "members": [{"member": "(+2/+1)", "note": "+1 is never the stable charge. Its own record has further notes.", "DD-r²SCAN": 0.76, "HISS": 1.02, "r²SCAN": 0.54}, {"member": "(+1/0)", "note": "+1 is never the stable charge. Its own record has further notes. It's outside the gap in r²SCAN.", "HSE06": 0.09, "DD-r²SCAN": 0.08, "HISS": 0.23, "r²SCAN": -0.11}]}, {"quantity": "the mean of the two charges' relaxation energies, in eV", "methods_and_checks": ["DFT, in supercells of 120 to 224 sites, with the screened hybrid HSE06, r²SCAN with 1/ε∞ of exact exchange (DD-r²SCAN), the middle-range hybrid HISS and plain r²SCAN. Each has its own band edges and its own curves, along the line between the two charges' minima. A small v is a vacancy. These missed their lab check: 20 in HSE06, mostly in GaN, were too large by 0.17 eV on average (53% of their mean), as an offset and not a factor, though changes within a host were good to 28%."], "members": [{"member": "(+2/+1)", "note": "+1 is never the stable charge. Its own record has further notes."}, {"member": "(+1/0)", "note": "+1 is never the stable charge. Its own record has further notes. HSE06's, DD-r²SCAN's, HISS's and r²SCAN's rest on an extended curve."}]}, {"quantity": "the classical barrier to capturing an electron, in eV, where the level is in the gap and the curves give one under 2.5", "methods_and_checks": ["DFT, in supercells of 120 to 224 sites, with the screened hybrid HSE06, r²SCAN with 1/ε∞ of exact exchange (DD-r²SCAN), the middle-range hybrid HISS and plain r²SCAN. Each has its own band edges and its own curves, along the line between the two charges' minima. A small v is a vacancy. These missed their lab check: half of 16 in HSE06 were 0.12 to 2.3 eV where the measured activation energy is under 0.09, so a high one doesn't show that the real capture is slow."], "members": [{"member": "(+2/+1)", "note": "+1 is never the stable charge. Its own record has further notes. HSE06's is not found, as the level stops moving."}, {"member": "(+1/0)", "note": "+1 is never the stable charge. Its own record has further notes."}]}, {"quantity": "the classical barrier to capturing a hole, in eV, where the level is in the gap and the curves give one under 2.5", "methods_and_checks": ["DFT, in supercells of 120 to 224 sites, with the screened hybrid HSE06, r²SCAN with 1/ε∞ of exact exchange (DD-r²SCAN), the middle-range hybrid HISS and plain r²SCAN. Each has its own band edges and its own curves, along the line between the two charges' minima. A small v is a vacancy. These missed their lab check: half of 16 in HSE06 were 0.12 to 2.3 eV where the measured activation energy is under 0.09, so a high one doesn't show that the real capture is slow."], "members": [{"member": "(+2/+1)", "note": "+1 is never the stable charge. Its own record has further notes. HSE06's, DD-r²SCAN's and r²SCAN's rest on an extended curve.", "HSE06": 0.09, "DD-r²SCAN": 0.06, "r²SCAN": 0.02}, {"member": "(+1/0)", "note": "+1 is never the stable charge. Its own record has further notes. HSE06's and DD-r²SCAN's rest on an extended curve.", "DD-r²SCAN": 0.09, "HISS": 0.07}]}]}